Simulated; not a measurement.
{"formula": "CuC4N10H10Br2", "space_group": "P-1", "property": "magnetic ground state among collinear orders", "method": {"name": "r²SCAN+rVV10", "program": "dft", "known_error": "On insulators without a U in our tests, it told rightly whether a magnet has a net moment or is an antiferromagnet in 124 of 135, missed measured ordered moments by 0.4 μB on average, and gave an order to 9 of 22 that really have none. Its competing phases and elements may have used any of our builds. Put on one zero, their energies agreed within 0.13 meV per atom in nine of ten, but about one magnetic run in fifty ended in another state."}, "notes": ["The moments are spins alone, and a site's is that within a sphere whose radius is about 0.4 of its atom's shortest bond.", "A label such as N2 counts that element's sites, in the structure's order.", "r²SCAN binds monovalent Cu in halides too weakly against divalent Cu and the metal, by 0.3 to 0.5 eV for each Cu atom in our tests against measurement. So it makes the real CuCl, CuBr and CuI unstable, and halides with less Cu too stable.", "Without a U, the gap in r²SCAN+rVV10 of a compound with moments on an open d shell can be several times too narrow."], "caution": "Some of these results are doubtful; see the notes after them.", "values": {"magnetic_order": "ferromagnetic", "kind_of_order_is_decided_in_this_method": false, "net_moment_μB_per_formula_unit": 1.0, "magnetisation_T": 0.041, "site_moments_μB": {"Cu": 0.58, "N2": 0.04, "Br": 0.1}, "list_of_orders": [{"order": "spins opposed in none of the Cu–Cu pairs at 5.14 Å, all at 6.38 Å and all at 9.02 Å", "energy_meV_per_magnetic_atom": -0.3}, {"order": "spins opposed in all of the Cu–Cu pairs at 5.14 Å, none at 6.38 Å and all at 9.02 Å", "energy_meV_per_magnetic_atom": -0.3}, {"order": "spins opposed in none of the Cu–Cu pairs at 5.14 Å, all at 6.38 Å and none at 9.02 Å", "energy_meV_per_magnetic_atom": -0.2}, {"order": "spins opposed in all of the Cu–Cu pairs at 5.14 Å, none at 6.38 Å and none at 9.02 Å", "energy_meV_per_magnetic_atom": -0.2}, {"order": "parallel spins", "energy_meV_per_magnetic_atom": 0}]}, "structure": {"cell": {"a": 5.136, "b": 6.376, "c": 9.022, "alpha": 99.41, "beta": 102.87, "gamma": 90.81}, "sites": [["Cu", "1a", 0, 0, 0], ["C", "2i", 0.3174, 0.7432, 0.53], ["C", "2i", 0.4702, 0.7917, 0.1806], ["N", "2i", 0.1582, 0.8883, 0.299], ["N", "2i", 0.2355, 0.8898, 0.1686], ["N", "2i", 0.3438, 0.7942, 0.3831], ["N", "2i", 0.3868, 0.2327, 0.9308], ["N", "2i", 0.4562, 0.2695, 0.6823], ["H", "2i", 0.2378, 0.5793, 0.5122], ["H", "2i", 0.18, 0.8513, 0.5742], ["H", "2i", 0.2525, 0.3484, 0.918], ["H", "2i", 0.5144, 0.7587, 0.6081], ["H", "2i", 0.4928, 0.7444, 0.9611], ["Br", "2i", 0.0124, 0.6622, 0.8225]], "relaxed_in": "r²SCAN+rVV10", "starting_structure": "a measured one from the Crystallography Open Database"}, "ground_state": {"method": "r²SCAN+rVV10", "program": "dft", "energy_above_hull_meV_per_atom": 252}, "notes_on_the_results": {"notes": ["By their coarse meshes of k-points, the list's energies can be several meV off.", "The lowest orders that were compared lie within 1 meV per magnetic atom of each other, so in this method the crystal would order only below about 10 K, if at all, unless other pairs of spins couple more strongly.", "The magnetic order is undecided, since the lowest states are too close to rank with confidence. One of them has opposed spins and no net moment, and the values are for another.", "No state is clearly lower than this one, of those found from nine collinear starts. The list's distances and energies, per Cu, are from rougher runs with fewer k-points, on the structure relaxed from parallel spins. With the full k-points, and relaxed only where that promised a gain, the best other state lies 0.3 meV per Cu lower. That is so slight that parallel spins are shown by convention. The gap depends on the order: in r²SCAN+rVV10 and on the same k-points, another state, with opposed spins and no net moment, has a gap that is 0.08 eV wider. The list leaves out further states, from −0.1 up."]}}